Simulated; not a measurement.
{"formula": "CuInO2", "space_group": "I-42d", "property": "band gap", "method": {"name": "HSE06, without phonons or spin–orbit coupling, but for the values that name the coupling", "program": "dft", "known_error": "In our tests HSE06 closed several narrow gaps, of up to 0.3 eV, and an optical one of 0.75 eV. A zero can also be false where the real crystal has a lower symmetry."}, "notes": ["The calculation keeps the crystal's symmetry, so it could miss a gap that needs orbitals or charges to order, or atoms to pair.", "The change that spin–orbit coupling makes to the gap is from HSE06 made self-consistent with it.", "A gap that the coupling opens usually lies between inverted bands.", "Coordinates of k are in the reciprocal axes of the conventional cell.", "The remaining notes are on the crystal's structure and ground state.", "r²SCAN puts Cu's and Ag's filled d levels too high, so such a compound's gap is typically 0.8 to 1.5 eV too narrow, and can close."], "caution": "The crystal's structure or ground state is in some doubt; see the notes after the results.", "structure": {"cell": {"a": 4.706, "c": 9.99}, "sites": [["Cu", "4a", 0, 0, 0], ["In", "4b", 0, 0, 0.5], ["O", "8d", 0.2483, 0.25, 0.125]], "relaxed_in": "r²SCAN", "starting_structure": "a calculated one from the Alexandria database"}, "values": {"band_gap_eV": 0.0, "band_gap_with_spin_orbit_eV": 0.06, "gap_type_with_spin_orbit": "indirect", "valence_top_with_spin_orbit_at": "near k = (0.13, 0.1, 0)", "conduction_bottom_with_spin_orbit_at": "Γ", "least_direct_gap_with_spin_orbit_eV": 0.1}, "ground_state": {"method": "r²SCAN", "program": "dft", "energy_above_hull_meV_per_atom": 306, "band_gap_eV": 0.0, "magnetic_order": "none"}, "notes_on_the_results": {"notes": ["The bands touch, cross or nearly do, so any gap is under 0.05 eV.", "The band edges aren't followed once the gap has closed, so how far the bands overlap or have crossed is unknown.", "The remaining notes are on the crystal's structure and ground state.", "Another structure of this formula, a measured one (COD 1521924) in space group R-3m, lies 285 meV per atom below the crystal."]}, "run_times": {"this_property": ["HSE06 single point with band energies (8 atoms, 147 k-points, bands at 5 k-points): 21 s on 16 vCPUs (Intel Xeon).", "HSE06 single point (8 atoms, 147 k-points): 12 s on 16 vCPUs (Intel Xeon).", "r²SCAN+SOC single point with band energies (8 atoms, 245 k-points, with a search for the band edges over many further k-points): 14 s on 16 vCPUs (Intel Xeon).", "HSE06+SOC single point with band energies, 4 runs (8 atoms, 147 k-points): from 2.6 min (bands at 3 k-points) to 8.7 min (bands at 17 k-points) on 16 vCPUs (Intel Xeon), summing to 19 min.", "Together these used 5.2 vCPU-hours."]}}